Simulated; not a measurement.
{"formula": "CaFeNiAs2", "space_group": "I-4m2", "property": "electric field gradients and quadrupole couplings", "method": {"name": "r²SCAN", "program": "our DFT code", "known_error": "In our tests on 74 crystals, none a known magnet or with a U, 83 quadrupole couplings lay typically 10% from the measured ones, but small ones can be far off, and in four salts with nearly degenerate d orbitals Fe's Mössbauer splittings were mostly 1.6 to 3 times too large."}, "notes": ["The gradients are for atoms at rest. Vzz is the tensor's principal value of largest size. A coupling is the size of eQVzz/h, for the isotope's tabulated quadrupole moment Q (Stone, IAEA, INDC(NDS)-0833, 2021).", "The gradient at Ni is less sure than the known error says. In our repeats of gradients over 0.3 × 10²¹ V/m² that passed our other checks, our DFT code's and VASP's sizes differed by over a quarter at 17 of 48 sites of Ni and 12 of 44 of Ir, against 4% of all others.", "The gradients are those of the magnetic state, whose order, uneven filling of the orbitals or slight distortion can give a site a gradient or an asymmetry that the structure's symmetry forbids. Where it makes a site's atoms differ, the largest is given. An NQR line leaves out the hyperfine field of that order, which would split it.", "The remaining notes are on the crystal's structure and ground state.", "r²SCAN puts the magnetic metals Cr, Fe and Co too low in energy beside many of their compounds, so one that has been made can seem unstable, most of all where that element is among its competing phases.", "r²SCAN can give a metal moments that are too large, or that the real one lacks, and can choose the wrong order."], "caution": "Some of these results are doubtful; see the notes after them.", "values": {"sites": {"Ca": {"Vzz_1e21_V_per_m2": -0.5, "asymmetry": 0.26, "isotope": "43Ca", "quadrupole_coupling_size_MHz": 0.492, "highest_NQR_line_MHz": 0.105}, "Fe": {"Vzz_1e21_V_per_m2": 3.18, "asymmetry": 0.07}, "Ni": {"Vzz_1e21_V_per_m2": 0.27, "asymmetry": 0.06, "isotope": "61Ni", "quadrupole_coupling_size_MHz": 1.05, "highest_NQR_line_MHz": 0.523}, "As": {"Vzz_1e21_V_per_m2": 9.53, "asymmetry": 0.4, "Vzz_axis": "along c", "isotope": "75As", "quadrupole_coupling_size_MHz": 71.7, "highest_NQR_line_MHz": 36.8}}}, "structure": {"cell": {"a": 3.988, "c": 10.929}, "sites": [["Ca", "2a", 0, 0, 0], ["Fe", "2c", 0, 0.5, 0.25], ["Ni", "2d", 0, 0.5, 0.75], ["As", "4e", 0, 0, 0.3647]], "relaxed_in": "r²SCAN", "starting_structure": "a calculated one from the Open Quantum Materials Database"}, "ground_state": {"method": "r²SCAN", "program": "our DFT code", "energy_above_hull_meV_per_atom": 12, "magnetic_order": "antiferromagnetic"}, "notes_on_the_results": {"notes": ["By Löwdin's projections, As's p orbital along the axis of Vzz holds 1.22 electrons, and the two across it 1.38 each on average. These counts move charge from anions to cations, so they compare only between sites with like neighbours, and to about 0.03 electron. In our tests an imbalance of under 0.2 electron followed the gradient poorly.", "At Ca, Fe and Ni, a coarser mesh of k-points may change the gradient by up to a quarter, or by 0.04 × 10²¹ V/m² where it is small."]}, "run_times": {"this_property": ["Our DFT code, r²SCAN single point with electric field gradients, 2 runs (10 atoms, spin-polarised): 2.1 min (1,152 k-points) and 3.5 min (2,376 k-points) on 16 vCPUs (AMD EPYC).", "Our DFT code, r²SCAN single point (10 atoms, 560 k-points, spin-polarised): 80 s on 16 vCPUs (AMD EPYC).", "Together these used 1.8 vCPU-hours."]}}